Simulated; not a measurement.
{"formula": "C9H10N2S", "space_group": "P-1", "property": "band gap", "method": {"name": "HSE06, without phonons or spin–orbit coupling, but for the values that name the coupling", "program": "dft", "known_error": ""}, "notes": ["HSE06's band edges were sought on its k-mesh, at points where the ground state's bands lie at or near their edges, and where its own levels pointed to a narrower gap. So a place that symmetry doesn't fix is usually taken from those bands, and is only rough.", "Coordinates of k are in the reciprocal axes of the conventional cell."], "values": {"band_gap_eV": 3.5, "gap_type": "indirect", "valence_top_at": "zone-boundary point k = (0.5, 0, 0)", "conduction_bottom_at": "zone-boundary point k = (0.5, 0, 0.5)", "least_direct_gap_eV": 3.54, "least_direct_gap_at": "near k = (0.53, 0.15, 0.25)", "band_gap_with_spin_orbit_eV": 3.5}, "structure": {"cell": {"a": 6.698, "b": 6.986, "c": 9.426, "alpha": 89.45, "beta": 86.11, "gamma": 65.29}, "sites": [["C", "2i", 0.0052, 0.2544, 0.1767], ["C", "2i", 0.0062, 0.7426, 0.5577], ["C", "2i", 0.0754, 0.7765, 0.3204], ["C", "2i", 0.1364, 0.1901, 0.7102], ["C", "2i", 0.1697, 0.6839, 0.9289], ["C", "2i", 0.2089, 0.2295, 0.4614], ["C", "2i", 0.2801, 0.194, 0.5977], ["C", "2i", 0.3388, 0.6279, 0.6938], ["C", "2i", 0.3837, 0.5479, 0.8437], ["H", "2i", 0.1279, 0.6053, 0.019], ["H", "2i", 0.194, 0.7789, 0.2367], ["H", "2i", 0.1734, 0.8293, 0.9697], ["H", "2i", 0.1873, 0.1623, 0.8183], ["H", "2i", 0.3146, 0.2352, 0.3715], ["H", "2i", 0.38, 0.7618, 0.6732], ["H", "2i", 0.4218, 0.5096, 0.6103], ["H", "2i", 0.4133, 0.3817, 0.8491], ["H", "2i", 0.4475, 0.1692, 0.6156], ["H", "2i", 0.4739, 0.4343, 0.1202], ["N", "2i", 0.0969, 0.7038, 0.6913], ["N", "2i", 0.1468, 0.7439, 0.451], ["S", "2i", 0.2726, 0.1434, 0.1252]], "relaxed_in": "r²SCAN+rVV10", "starting_structure": "a measured one from the Crystallography Open Database"}, "ground_state": {"method": "r²SCAN+rVV10", "program": "dft", "energy_above_hull_meV_per_atom": 184, "band_gap_eV": 2.61, "magnetic_order": "none"}, "notes_on_the_results": {"notes": ["Spin–orbit coupling doesn't change the gap in r²SCAN on this structure, and so is taken not to change HSE06's.", "The remaining notes are on the crystal's structure and ground state.", "Its volume ends 8% smaller than in the measured structure from which it began. The calculation leaves out thermal and zero-point expansion."]}, "run_times": {"this_property": ["HSE06 single point with band energies (44 atoms, 24 k-points, bands at 5 k-points): 26 s on 16 vCPUs (AMD EPYC).", "r²SCAN single point, 2 runs (44 atoms): 6 s (24 k-points) and 12 s (100 k-points) on 16 vCPUs (AMD EPYC).", "r²SCAN single point with band energies, 3 runs (44 atoms, 24 k-points): from 11 s (bands at 44 k-points) to 12 s (bands at 15 k-points) on 16 vCPUs, summing to 35 s.", "r²SCAN+SOC single point with band energies (44 atoms, 24 k-points, with a search for the band edges over many further k-points): 49 s on 16 vCPUs (Intel Xeon).", "Together these used 34 vCPU-minutes.", "Of these, the runs added for a study of the band edges with spin–orbit coupling (methods run: r²SCAN, r²SCAN+SOC) used 27 vCPU-minutes.", "A calculation may also rest on runs that weren't added for it."]}}